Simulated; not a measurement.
{"material": "amorphous Ti₅₉Ba₄₁ oxide", "nominal_atomic_percent": {"Ba": 15.83, "O": 61.39, "Ti": 22.78}, "how_its_cells_were_made": "The learned potential PET-MAD-S 1.6 cooled 6 melts of about 101 atoms (starting temperature 3600 to 4300 K) at 80 to 94 K/ps, with its pressure corrected to DFT's, to 45% of their starting temperature, and then to 300 K in a few ps. VASP, in r²SCAN+rVV10 without spin, then relaxed each glass's atoms and volume at 0 K. Springs kept the hot anions from pairing. So fast a quench leaves more disorder than a real glass has, and the composition may really crystallise or unmix.", "cell": "Number 5 of 6. One cell's values scatter about the glass's.", "atoms_in_the_cell": {"Ba": 16, "O": 62, "Ti": 23}, "structure": {"method": "A learned potential's quench, last relaxed in r²SCAN+rVV10 by our DFT code.", "cubic_cell_side_angstrom": 11.55, "positions_angstrom": {"Ba": [[2.59, 10.55, 0.59], [5.22, 4.15, 9.12], [1.35, 3.13, 10.65], [2.14, 4.22, 6.33], [11.34, 8.2, 6.6], [0.88, 0.2, 4.76], [10.65, 0.24, 1.16], [4.9, 1.49, 5.06], [9.99, 5.2, 4.03], [2.25, 7.24, 9.73], [7.91, 10.41, 6.23], [7.12, 4.56, 6.08], [1.18, 6.51, 2.0], [0.03, 11.32, 8.78], [7.54, 3.53, 1.35], [6.89, 10.74, 1.95]], "O": [[9.11, 6.34, 6.86], [1.58, 10.05, 6.76], [3.31, 0.53, 7.0], [6.67, 7.43, 6.61], [1.03, 4.66, 3.98], [3.76, 9.08, 8.42], [6.37, 9.22, 4.3], [9.87, 6.27, 9.4], [5.4, 10.39, 7.19], [2.96, 3.01, 8.45], [2.29, 0.6, 9.83], [0.37, 5.49, 11.29], [11.37, 7.54, 3.93], [5.89, 5.28, 11.5], [0.44, 5.82, 7.47], [10.26, 9.92, 4.98], [6.67, 5.57, 3.69], [4.22, 2.71, 0.01], [9.97, 10.26, 10.59], [10.69, 1.56, 10.54], [3.88, 5.95, 1.89], [2.67, 2.18, 3.67], [9.33, 5.89, 1.49], [7.61, 2.83, 9.67], [10.4, 7.69, 0.18], [5.01, 7.84, 11.28], [7.09, 0.48, 4.35], [4.75, 7.26, 3.65], [1.88, 1.36, 1.25], [10.69, 3.6, 8.72], [0.4, 1.86, 6.86], [9.01, 8.71, 8.3], [9.17, 1.41, 8.17], [4.17, 6.31, 7.92], [9.87, 4.0, 6.36], [4.51, 0.65, 1.52], [4.94, 10.76, 10.66], [7.18, 11.14, 8.88], [0.4, 10.09, 2.72], [6.79, 7.8, 1.84], [3.26, 5.1, 10.71], [7.08, 5.99, 9.07], [0.12, 8.7, 9.26], [6.58, 2.18, 7.06], [9.3, 9.37, 1.97], [4.51, 4.47, 5.08], [5.19, 1.45, 9.28], [8.66, 7.51, 3.57], [4.91, 3.66, 2.39], [3.66, 10.61, 4.82], [4.38, 9.44, 2.34], [8.0, 7.69, 11.14], [8.66, 1.15, 2.26], [9.73, 1.19, 5.4], [11.25, 2.41, 2.97], [2.71, 8.04, 0.82], [6.25, 8.34, 9.0], [9.52, 3.99, 11.2], [2.31, 3.87, 1.51], [6.83, 1.17, 0.12], [7.99, 3.25, 4.03], [3.94, 8.37, 5.92]], "Ti": [[5.21, 1.01, 11.22], [7.93, 7.27, 7.98], [4.56, 9.1, 4.22], [6.46, 6.93, 10.62], [4.15, 4.62, 0.59], [1.26, 3.21, 2.97], [8.5, 1.55, 4.0], [10.05, 8.63, 10.05], [10.24, 2.26, 6.82], [4.36, 7.78, 1.45], [6.88, 7.47, 3.62], [10.6, 9.1, 3.42], [3.35, 10.14, 6.73], [4.91, 7.81, 7.45], [5.66, 10.13, 9.01], [8.78, 7.68, 1.39], [10.38, 5.25, 7.87], [4.88, 5.18, 3.5], [9.54, 2.71, 9.86], [7.2, 1.45, 8.55], [10.2, 5.76, 11.21], [3.4, 1.3, 8.63], [3.41, 2.09, 1.79]]}}, "density": {"method": "The volume that VASP's r²SCAN+rVV10 gave after the learned potential's quench.", "known_error": "It was 4% from the measured density (root mean square) in 45 oxide glasses and dense films.", "g_per_cm3": 4.62}, "thermal_conductivity": {"method": "Calculated by the harmonic theory of Allen and Feldman, in r²SCAN+rVV10 without spin, by our plane-wave PAW DFT code. That relaxed the cell's atoms again at its volume, to 0.003 eV/Å, and found its force constants by perturbation theory, at 500 eV and Γ. They were interpolated to 4×4×4 wavevectors, with the long-ranged forces of the Born charges. A mode's diffusivity sums its couplings to the others by the heat flux, and we gave that sum's delta function a Gaussian's standard deviation of 0.98 meV, which is four spacings of the lower half of the modes. The modes have Bose–Einstein statistics, and the structure is frozen at every temperature. Anharmonicity, the long free paths of sound waves, any electrons' heat and a film's interfaces are left out.", "known_error": "It usually reads low, and it failed its check on films. For about 55 bulk oxide glasses at room temperature, it gave a median 0.8 of the measured value, and 0.65 to 1.1 for eight in ten. About a quarter of those were measured as diffusivities, which we multiplied by our own heat capacities. For 19 oxide and nitride films the median was 0.8 too, but that range was 0.5 to 1.6, and it predicted the changes between one laboratory's films no better than assuming none. In–Zn and In–Ga–Zn oxides read 0.45 to 0.75, and no oxide of Hf or Zr could be checked. Other temperatures are nearly unchecked, and the cold values can be much lower still, as Si₃N₄'s was at 100 K.", "cautions": ["Some of these results are doubtful; see the notes after them."], "at_300_k_w_per_m_k": 0.568, "along_x_y_and_z_at_300_k_w_per_m_k": [0.49, 0.617, 0.597], "by_temperature_w_per_m_k": {"100 K": 0.321, "150 K": 0.414, "200 K": 0.481, "250 K": 0.531, "300 K": 0.568, "400 K": 0.616, "500 K": 0.643, "600 K": 0.66}, "notes_on_the_results": {"cautions": ["In this cell, some interpolated modes away from Γ are imaginary, and are left out."]}}, "dielectric_response": {"method": "Perturbation theory in r²SCAN+rVV10 by our DFT code, on a shifted 2×2×2 mesh, with the ions' part from the harmonic modes at Γ. One soft mode can dominate that part in a cell.", "known_error": "These weren't themselves checked against measurements. In 356 oxide cells both constants were a median 2% above those of a method in VASP, whose static constant erred by about 25% against measured oxides. That one was 1.6 to 1.8 times too high for five of nine films with much La or Zr, and only 0.4 to 0.6 of the four highest measured constants, those of Nb₂O₅, SrTa₂O₆, LaLuO₃ and a bismuth borate.", "electronic_dielectric_constant": 3.97, "static_dielectric_constant": 17.4, "mean_born_charges_e": {"Ba": 2.86, "O": -2.26, "Ti": 4.12}}, "run_times": ["r²SCAN+rVV10 relaxation, perturbation theory with a field and Allen–Feldman sums in our DFT code (101 atoms): 796 s on 16 vCPUs (AMD EPYC)."]}